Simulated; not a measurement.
{"formula": "Cd3AsBrCl2", "space_group": "Pm", "property": "refractive index and optical absorption", "method": {"name": "r²SCAN+rVV10 by independent particles, moved to HSE06's gap, without excitons, local fields, phonons or spin–orbit coupling", "program": "dft", "known_error": "In our tests on 54 crystals with direct gaps over 1.2 eV, it missed the refractive index measured below the gap by 3% on average, while Abbe numbers were about a quarter too high, and absorption near the edge was often only half the measured."}, "notes": ["The onsets share the error of HSE06's gap. In our tests on 150 semiconductors to which it gave 1 to 4 eV, HSE06 missed the measured gap by 0.3 eV on average, and was up to about 1 eV too narrow in ionic ones.", "The remaining notes are on the crystal's structure and ground state.", "The gap in r²SCAN+rVV10 is typically 20 to 30% too narrow, by our tests."], "caution": "Some of these results are doubtful; see the notes after them.", "values": {"refractive_index_at_long_wavelengths": 2.18, "electronic_permittivity": 4.76, "refractive_index_at_589_nm": 2.38, "refractive_index_at_589_nm_by_polarisation": {"at 33° from a": 2.26, "at 17° from c": 2.4, "along b": 2.49}, "birefringence_at_long_wavelengths": 0.163, "birefringence_at_589_nm": 0.225, "abbe_number": null, "onset_of_direct_absorption_at_1_per_μm_eV": 1.81, "onset_above_band_gap_eV": 0.09, "onset_of_direct_absorption_at_10_per_μm_eV": 2.97, "direct_absorption_at_589_nm_per_μm": 1.9, "efficiency_of_an_ideal_solar_cell_0.5_μm_thick_by_direct_absorption_percent": 24.0}, "structure": {"cell": {"a": 6.84, "b": 4.517, "c": 7.06, "beta": 74.53}, "sites": [["Cd", "1a", 0, 0, 0], ["Cd", "1a", 0.5607, 0, 0.8138], ["Cd", "1b", 0.1896, 0.5, 0.538], ["As", "1a", 0.2611, 0, 0.668], ["Br", "1b", 0.1252, 0.5, 0.1769], ["Cl", "1a", 0.6282, 0, 0.1494], ["Cl", "1b", 0.7689, 0.5, 0.7099]], "relaxed_in": "r²SCAN+rVV10", "starting_structure": "a calculated one, made by putting other elements into a structure from the Materials Project or the Crystallography Open Database and relaxing it with the learned potential PET-OMat"}, "ground_state": {"method": "r²SCAN+rVV10", "program": "dft", "energy_above_hull_meV_per_atom": 68, "magnetic_order": "none"}, "notes_on_the_results": {"notes": ["Every transition is moved up by 0.50 eV, which makes the least direct gap 1.72 eV, as in HSE06. That is also its band gap.", "The transition across r²SCAN+rVV10's least direct gap, at Γ, is allowed: its Kane energy 2|p|²/m is 2.06 eV, as a mean over polarisations.", "Some polarisation reaches 1 per μm at 1.73 eV, and at 2.46 eV all of them do, a spread of 0.72 eV. The first polarisation lies along b and the last along a, 90° apart.", "Up to 9 eV, the mean ε₂, smoothed by 0.1 eV, has peaks of 4.7 at 4.9 eV and 5.0 at 7.4 eV.", "Light of 589 nm lies above the direct gap, so the index there is the real part of a complex one, which we haven't tested and which can change fast with the wavelength. The mean index rises by 0.1146 from 656 to 486 nm, for an Abbe number of 12.1, which doesn't count, since the crystal absorbs at or near those wavelengths.", "Sunlight (AM1.5G) offers 21.9 mA/cm² above the band gap of 1.72 eV, of which a film 500 nm thick on a mirror, with no reflection at its front, absorbs 18.4. With only the radiative loss of a perfect absorber with that gap, a film's efficiency would be 24.0%.", "The remaining notes are on the crystal's structure and ground state.", "The crystal's relaxation moved far from the starting structure."]}, "run_times": {"this_property": ["HSE06 single point with band energies (7 atoms, 72 k-points, bands at 2 k-points): 31 s on 16 vCPUs (Intel Xeon).", "r²SCAN+rVV10 single point with independent-particle optics (7 atoms, 72 k-points, 86 bands, k·p interpolation between the k-points): 58 s on 4 vCPUs (Intel Xeon).", "r²SCAN+rVV10 single point with independent-particle optics (7 atoms, 72 k-points, 1 k-point for the optics, 12 empty bands): 67 s on 4 vCPUs (Intel Xeon).", "Together these used 17 vCPU-minutes."]}}